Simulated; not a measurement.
{"title": "The residual resistivity of amorphous Ta36Si24C40", "composition, at.%": {"Ta": 35.7, "Si": 24.3, "C": 40.0}, "series": ["The residual resistivity of amorphous Ta–Si–C with Ta:Si about 3:2", "The residual resistivity of amorphous Ta–Si–C with about 40 at.% C"], "method": "The Kubo–Greenwood formula, summed by our own script on the levels and velocities of plane-wave PAW DFT in VASP 6.6.1, in r²SCAN, PBEsol and LDA, all on structures that PBEsol relaxed at 520 eV on 2×2×2 k-points. Each method has one self-consistent run on each cell, on 8 other inequivalent k-points, at 400 eV, with a Gaussian smearing of 0.1 eV and the PBE PAW datasets C, Si and Ta. The runs have no spin, and no moments were tried. A periodic cell conducts perfectly by itself, so each one's conductivity, as a mean over directions, was summed with an added scattering rate η of 0.1 to 0.5 eV (a Lorentzian's half width), and fitted to 1/(ρ + aη) + cη. The result is the cells' mean ρ, and the extrapolation is our own. The atoms are at rest, so it leaves out phonons, as well as grain boundaries, surfaces, spin–orbit coupling and localisation beyond the cell.", "structures found by": "Three glasses of 140 atoms in a cube were quenched on the learned potential PET-MAD-XS, which has no spin, with every mass set to 40 u. Each random packing was held at 4200 K for 4 ps, cooled to 1260 K at a fixed volume, in 20 ps, and then further at zero pressure. The learned potential PET-MAD relaxed its atoms, and PBEsol then relaxed those and its volume. That is a far faster quench than any real one, and a deposited film may be less dense, differently ordered, partly crystalline or of several phases.", "our tests": "We haven't tested the size of the glass's cell, or the speed of its quench.", "lab check": "This method missed its lab check on glasses. r²SCAN (or PBEsol, for one with moments) was off by a factor of 1.5 on average, where our limit for passing is 1.35, against the measured resistivities of 14 amorphous alloys of transition metals with Si, Al or N. It was too low for 12 of them, and sevenfold too low for the richest in Si. It also put two of Ti with Si in the wrong order, among three pairs that differ only in composition. All were of two elements, only one had N, and none had Cu, Ru, Rh, Ir, B, C, O or two transition metals.", "doubts": ["In our lab check, glasses with 65% of Si or more came out too low, by up to sevenfold."], "results": {"r²SCAN": {"the residual resistivity, in µΩ·cm": 236, "the same from each cell alone, µΩ·cm": [250, 214, 244], "the same from η of 0.2 to 0.6 eV, µΩ·cm": 233, "states at the Fermi level, per eV and atom": 0.3}, "PBEsol": {"the residual resistivity, in µΩ·cm": 222, "the same from each cell alone, µΩ·cm": [239, 201, 227], "the same from η of 0.2 to 0.6 eV, µΩ·cm": 219, "states at the Fermi level, per eV and atom": 0.32}, "LDA": {"the residual resistivity, in µΩ·cm": 221, "the same from each cell alone, µΩ·cm": [238, 200, 227], "the same from η of 0.2 to 0.6 eV, µΩ·cm": 219, "states at the Fermi level, per eV and atom": 0.33}}, "the methods' range, as % of their mean": 7, "each element's rough share of the states at the Fermi level within the atoms' spheres, in r²SCAN, %": {"Ta": 79, "Si": 8, "C": 13}, "the relaxed cells, in PBEsol": {"density, g/cm³": 10.1, "shortest and typical distance from an atom of the first element to the nearest of the second, Å": {"Si–Si": [2.26, 2.47], "Si–Ta": [2.44, 2.6], "Si–C": [1.8, 1.94], "Ta–Ta": [2.69, 2.92], "Ta–C": [2.0, 2.13], "C–C": [1.38, 2.28]}}, "the first cell": {"vectors, Å": [[12.081, 0.0, 0.0], [0.0, 12.081, 0.0], [0.0, 0.0, 12.081]], "atoms, Å": [["C", 0.82, 11.43, 2.52], ["C", 3.88, 4.4, 8.61], ["C", 9.26, 7.24, 0.92], ["C", 5.02, 3.02, 11.06], ["C", 8.73, 2.08, 3.66], ["C", 5.22, 3.92, 4.68], ["C", 4.28, 10.33, 2.44], ["C", 8.53, 10.78, 11.68], ["C", 7.02, 0.04, 5.44], ["C", 6.9, 3.8, 8.61], ["C", 0.88, 11.85, 8.04], ["C", 10.93, 8.28, 7.84], ["C", 0.81, 8.28, 2.36], ["C", 3.95, 3.64, 4.1], ["C", 6.57, 7.41, 2.66], ["C", 8.06, 7.34, 5.73], ["C", 10.88, 9.51, 2.12], ["C", 5.99, 1.8, 1.76], ["C", 8.77, 0.94, 2.66], ["C", 1.39, 5.53, 5.42], ["C", 5.65, 7.06, 9.31], ["C", 5.63, 4.49, 1.59], ["C", 3.33, 1.21, 2.36], ["C", 1.0, 11.66, 11.21], ["C", 2.39, 2.4, 6.79], ["C", 0.63, 8.49, 5.44], ["C", 1.78, 5.61, 2.3], ["C", 9.58, 1.61, 6.18], ["C", 10.69, 6.91, 7.52], ["C", 6.85, 11.97, 9.34], ["C", 10.37, 10.44, 4.42], ["C", 5.81, 9.46, 5.95], ["C", 6.05, 2.82, 5.13], ["C", 5.99, 9.08, 11.46], ["C", 5.25, 6.37, 6.49], ["C", 4.07, 6.8, 4.05], ["C", 7.95, 9.1, 8.99], ["C", 2.7, 7.88, 9.44], ["C", 3.03, 1.46, 9.46], ["C", 7.48, 5.32, 11.3], ["C", 0.02, 3.68, 7.63], ["C", 8.42, 3.58, 1.62], ["C", 8.48, 8.69, 6.0], ["C", 7.9, 1.96, 11.2], ["C", 7.83, 4.83, 4.25], ["C", 4.13, 12.05, 5.19], ["C", 10.65, 6.09, 4.42], ["C", 9.7, 0.05, 8.39], ["C", 4.25, 6.92, 0.92], ["C", 10.47, 10.7, 5.83], ["C", 9.33, 4.62, 6.66], ["C", 5.31, 1.41, 7.64], ["C", 9.64, 11.66, 0.21], ["C", 11.1, 5.09, 1.93], ["C", 7.77, 2.84, 8.05], ["C", 1.97, 4.17, 2.2], ["Si", 6.99, 0.37, 2.41], ["Si", 9.15, 5.83, 8.14], ["Si", 2.09, 11.67, 9.56], ["Si", 10.64, 2.19, 10.25], ["Si", 2.87, 9.2, 8.04], ["Si", 0.53, 4.36, 9.52], ["Si", 11.52, 9.11, 9.53], ["Si", 9.39, 9.14, 3.49], ["Si", 5.51, 1.18, 5.77], ["Si", 9.3, 9.47, 10.35], ["Si", 6.81, 10.4, 0.44], ["Si", 11.85, 1.97, 2.06], ["Si", 0.53, 1.48, 11.1], ["Si", 1.16, 5.81, 11.33], ["Si", 4.19, 1.22, 11.03], ["Si", 0.66, 2.65, 6.05], ["Si", 11.42, 3.79, 0.57], ["Si", 7.47, 10.29, 6.02], ["Si", 3.15, 9.93, 0.89], ["Si", 0.58, 0.47, 4.35], ["Si", 1.58, 3.24, 0.57], ["Si", 8.57, 7.03, 11.15], ["Si", 8.96, 5.79, 5.28], ["Si", 3.6, 5.42, 11.91], ["Si", 6.87, 8.13, 10.15], ["Si", 6.72, 10.39, 8.41], ["Si", 1.7, 7.14, 6.52], ["Si", 10.7, 5.42, 10.29], ["Si", 4.62, 10.51, 11.15], ["Si", 4.38, 10.68, 6.6], ["Si", 7.21, 9.17, 2.63], ["Si", 1.63, 8.45, 10.88], ["Si", 3.85, 2.47, 7.97], ["Si", 2.23, 9.71, 5.41], ["Ta", 7.79, 0.67, 7.42], ["Ta", 4.77, 12.06, 1.29], ["Ta", 6.25, 6.23, 4.53], ["Ta", 0.91, 1.96, 8.63], ["Ta", 3.91, 5.3, 2.5], ["Ta", 11.48, 11.64, 9.58], ["Ta", 2.91, 3.5, 10.34], ["Ta", 10.88, 7.2, 2.49], ["Ta", 4.58, 8.22, 2.63], ["Ta", 2.31, 2.54, 3.6], ["Ta", 3.66, 5.31, 5.46], ["Ta", 8.13, 3.07, 5.63], ["Ta", 9.52, 10.02, 7.72], ["Ta", 0.25, 4.74, 3.64], ["Ta", 9.45, 1.89, 0.63], ["Ta", 2.01, 4.5, 7.48], ["Ta", 4.2, 8.18, 5.72], ["Ta", 2.1, 7.32, 1.05], ["Ta", 10.53, 8.11, 5.5], ["Ta", 3.91, 6.55, 8.21], ["Ta", 4.31, 7.85, 11.01], ["Ta", 9.03, 0.14, 4.75], ["Ta", 1.87, 7.2, 3.94], ["Ta", 6.62, 7.75, 7.27], ["Ta", 0.5, 9.95, 0.66], ["Ta", 0.25, 9.75, 3.68], ["Ta", 8.58, 3.87, 10.01], ["Ta", 9.3, 9.33, 0.91], ["Ta", 0.61, 6.97, 8.83], ["Ta", 8.75, 0.26, 10.32], ["Ta", 5.63, 10.82, 4.14], ["Ta", 11.12, 7.62, 11.49], ["Ta", 4.56, 11.79, 8.85], ["Ta", 10.66, 11.73, 2.28], ["Ta", 2.85, 11.56, 3.49], ["Ta", 5.71, 4.83, 9.91], ["Ta", 9.36, 5.16, 0.52], ["Ta", 6.72, 3.37, 3.08], ["Ta", 6.9, 3.43, 0.2], ["Ta", 10.91, 2.23, 4.46], ["Ta", 0.38, 9.78, 7.21], ["Ta", 9.57, 4.21, 3.2], ["Ta", 10.08, 2.93, 7.73], ["Ta", 11.22, 0.37, 6.79], ["Ta", 6.42, 1.9, 9.68], ["Ta", 4.23, 2.79, 1.14], ["Ta", 11.44, 5.29, 6.38], ["Ta", 2.2, 0.27, 6.36], ["Ta", 6.26, 6.32, 0.88], ["Ta", 1.73, 0.55, 1.0]]}, "notes_on_the_results": {"doubts": ["Up to 32 of a cell's light atoms ended within 1.6 Å of another, and so are bonded to each other."]}, "run_times": ["melting and quenching, on the learned potential PET-MAD-XS, 3 runs (140 atoms): 1,639 to 1,670 s each on 4 vCPUs (AMD EPYC).", "relaxations with the learned potential PET-MAD, and not DFT, 3 runs (140 atoms): 25 to 41 s each on 4 vCPUs (Intel Xeon).", "PBEsol relaxation, in VASP, 6 runs (140 atoms): 642 to 1,424 s each on 32 vCPUs (AMD EPYC, Intel Xeon).", "r²SCAN single point with optical matrix elements, in VASP, 3 runs (140 atoms): 359 to 647 s each on 32 vCPUs (AMD EPYC, Intel Xeon).", "PBEsol single point with optical matrix elements, in VASP, 3 runs (140 atoms): 246 to 487 s each on 32 vCPUs (AMD EPYC, Intel Xeon).", "LDA single point with optical matrix elements, in VASP, 3 runs (140 atoms): 363 to 589 s each on 32 vCPUs (AMD EPYC)."]}